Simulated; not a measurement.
{"material": "amorphous SiO₂/largely crystalline HfO₂ with an oxide layer of 50% Dy and 50% Sr", "family": "dipole layers between amorphous silica and largely crystalline hafnia", "design": {"dopant": "Dy", "codopant": "Sr", "share": 50}, "added_cations_1e14_per_cm2": {"Dy": 3.63, "Sr": 3.63}, "method": "Learned potentials made this structure. NEP89 quenched the two films, and PET-MAD relaxed them, and then, with every mass set to 25 u, melted the middle of the stack at 5000 K, held it at 3200 K for 4.5 ps, cooled it to 1400 K in 9 ps and then to 100 K, and relaxed it. r²SCAN in our DFT code at 500 eV (PAW, Γ point, dipole correction) then relaxed it for up to 12 steps, towards 0.12 eV/Å. Atoms tagged 0 stayed where the potentials put them, and those tagged 2 moved as one body. The undoped stacks' and crystalline oxides' values were calculated beforehand in our DFT code, with the same PAW files. A threshold shift is the vacuum step of a blank, which is the same stack with a layer of HfO₂, less this stack's. The learned potential is poor for open 4f shells, so it melted Y in place of Dy, and only the DFT relaxation tells the two apart. There Dy is trivalent, with its 4f electrons held in the core, so their levels are left out of the gap.", "check_against_measurements": "This method missed its check: for six elements, differences between mean shifts were 0.32 V off, where 0.25 was allowed and predicting no change gives 0.44. That supports a large change's direction, and not its size. The other quantities are unchecked. Measured with Dy alone, in other stacks: about −0.25 V from a 1 nm cap, of which an unknown share reached the interface (Van Elshocht et al., Journal of Vacuum Science and Technology B 27, 209, 2009). Measured with Sr alone, in other stacks: the most negative of five caps of unknown dose (Kirsch et al., Applied Physics Letters, 2008), whose shifts were 0.25 to 0.6 V in size (Sivasubramani et al., VLSI Symposium 2007).", "limits": "There is no silicon channel, gate metal or fixed charge, and the layer was put at the interface by hand. The potentials have no explicit long-range electrostatics. PET-MAD's energies favour large dipoles more than r²SCAN's do, so it probably exaggerates differences between layers. The slab's free faces can set its gap. The melt's height is fixed by an assumed volume for each oxide, which the added thickness mostly repeats.", "note": "This is one small glass. Its step scatters from glass to glass by 0.6 to 1.2 V, depending on the layer, so only the mean of many is a prediction. A state's shares are as our DFT code divides it among the atoms, and another division would give other shares.", "caution": "Some of these results are doubtful; see the notes after them.", "zero_of_the_shifts": "The blank only adds HfO₂ to HfO₂, which should shift nothing, yet its vacuum step lies 0.26 ± 0.05 V from that of the stack with no layer, for an unknown cause. So the zero of these shifts is unsure by about that much, and those from the blank were mostly more negative than the measured ones.", "threshold_shift_of_all_cells_V": {"mean": -0.905, "standard_error": 0.085, "cells": 127, "mean_from_the_stack_with_no_layer": -0.65}, "r2SCAN": {"vacuum_step_hafnia_less_silica_eV": -0.533, "slab_gap_eV": 4.151, "highest_filled_state_shares": {"O": 0.91, "Si": 0.01, "Hf": 0.0, "Dy": 0.02, "Sr": 0.05}, "lowest_empty_state_shares": {"O": 0.69, "Si": 0.22, "Hf": 0.03, "Dy": 0.03, "Sr": 0.04}, "threshold_shift_V": -0.465, "largest_force_left_eV_per_angstrom": 0.048, "dopants": {"Dy": {"effective_coordination_number": 5.38, "oxygen_bond_angstrom": 2.286, "share_of_its_oxygens_on_Si": 0.35, "share_of_its_oxygens_on_Hf": 0.53}, "Sr": {"effective_coordination_number": 5.51, "oxygen_bond_angstrom": 2.533, "share_of_its_oxygens_on_Si": 0.63, "share_of_its_oxygens_on_Hf": 0.37}}, "Si_O_Si_bridges": 43, "oxygens_on_one_Si": 10, "O_O_bonds": 0}, "structure_from_the_learned_potentials": {"cell_angstrom": [10.5, 10.5, 29.0], "elements": "O O Si Si Si Si O Si O O O Si O O O O O O O O Si Si Si Si O O O O O O O Si O O O O O O Si O Si O O O Si Si Si Si O O Si Si Si O O O Si O O O O O O Si Si Si O O O O O O Hf O O O Hf O Hf O O Hf Hf O Hf O O O O Hf O Hf Hf O O O O O O O O O O O O O O O O Hf O O Hf Hf O Hf O O O O Hf Hf Hf O Hf Hf Hf Hf O O O O O O Hf O O O O Hf Hf O O Hf Dy O Dy Sr Sr Sr O Dy O Sr O O O O O O Dy O", "tags": "010000111110011101010010010000100010011011011011111011111011000100110000112111222221222122211122112221212111111212222112121212211211222112112121111111111111111111", "positions_angstrom": [[1.488, 1.186, 6.987], [3.735, 1.285, 10.222], [5.208, 3.607, 6.331], [2.001, 6.512, 8.552], [0.108, 1.765, 7.682], [2.524, 10.424, 6.761], [9.415, 3.262, 11.127], [8.31, 0.896, 12.133], [2.158, 6.335, 13.963], [10.376, 2.734, 17.622], [7.855, 8.458, 10.922], [10.142, 4.735, 7.982], [2.964, 9.984, 8.28], [3.4, 0.751, 12.834], [4.668, 9.329, 10.138], [7.332, 1.963, 12.749], [0.076, 7.246, 5.188], [0.925, 8.134, 12.259], [6.92, 10.474, 6.2], [8.308, 9.971, 13.062], [5.449, 0.636, 6.534], [6.545, 5.991, 6.473], [6.778, 6.138, 12.333], [3.738, 6.014, 6.196], [5.057, 3.62, 7.948], [6.868, 3.712, 9.868], [7.717, 6.801, 5.717], [5.443, 2.107, 5.854], [2.614, 6.814, 5.364], [1.752, 9.341, 5.829], [1.917, 7.427, 9.937], [5.653, 4.68, 9.011], [9.348, 0.839, 7.172], [1.266, 7.563, 7.556], [10.165, 9.058, 9.997], [9.539, 5.99, 7.161], [3.376, 6.123, 7.781], [5.867, 9.276, 12.533], [1.099, 8.649, 10.689], [9.103, 8.836, 6.302], [7.442, 8.74, 12.464], [0.095, 1.708, 9.326], [10.342, 3.314, 7.201], [8.127, 0.434, 10.557], [8.29, 4.245, 10.43], [9.23, 7.217, 6.117], [0.113, 1.356, 16.792], [2.204, 7.765, 13.271], [4.656, 4.911, 10.201], [9.093, 4.709, 9.153], [0.039, 2.103, 10.919], [4.172, 0.146, 9.159], [4.884, 8.407, 11.452], [7.964, 5.45, 11.464], [1.885, 10.063, 10.878], [3.577, 8.106, 12.375], [2.651, 0.899, 11.454], [7.96, 9.428, 8.397], [1.595, 2.181, 11.386], [9.966, 1.086, 12.114], [6.523, 4.466, 5.905], [3.907, 4.44, 5.768], [3.986, 0.092, 6.014], [8.574, 9.488, 9.898], [1.427, 7.761, 5.939], [8.323, 10.082, 6.97], [6.095, 5.1, 13.314], [5.745, 7.035, 11.398], [5.176, 6.732, 6.006], [1.083, 5.178, 8.592], [6.45, 5.825, 8.124], [5.37, 0.556, 8.153], [7.468, 1.8, 19.619], [5.256, 10.389, 16.163], [7.444, 4.384, 21.99], [9.282, 8.14, 16.021], [5.574, 9.85, 18.164], [7.47, 5.828, 18.236], [7.444, 8.165, 23.369], [0.449, 6.918, 21.788], [3.944, 4.39, 22.0], [5.694, 5.501, 22.273], [3.942, 8.168, 23.375], [3.708, 0.578, 18.179], [5.694, 0.257, 22.282], [0.444, 4.389, 21.999], [9.194, 1.619, 23.762], [5.602, 0.522, 20.008], [2.193, 1.624, 23.769], [3.944, 2.92, 23.393], [5.694, 1.621, 23.759], [0.464, 7.051, 19.638], [7.45, 7.218, 19.689], [2.116, 0.498, 20.186], [2.194, 9.316, 23.806], [2.194, 4.069, 23.812], [5.71, 3.011, 19.863], [0.502, 0.359, 18.108], [9.19, 4.064, 23.811], [0.447, 9.643, 21.989], [3.936, 1.671, 21.806], [9.213, 5.816, 20.108], [2.192, 6.874, 23.753], [2.177, 8.286, 20.082], [7.442, 1.666, 21.804], [9.2, 3.095, 19.849], [0.456, 5.503, 18.234], [5.741, 5.788, 20.144], [5.762, 8.348, 19.788], [5.75, 4.495, 18.404], [4.576, 3.312, 14.46], [3.932, 6.919, 21.789], [8.93, 9.389, 17.567], [0.446, 8.166, 23.374], [5.696, 9.312, 23.801], [2.194, 0.262, 22.287], [7.444, 9.639, 21.983], [0.911, 8.121, 17.826], [2.034, 2.984, 19.543], [3.942, 9.644, 21.99], [2.2, 9.61, 18.615], [0.444, 2.919, 23.394], [3.921, 1.928, 19.662], [9.195, 6.869, 23.741], [0.294, 1.809, 19.726], [9.194, 5.5, 22.273], [2.194, 5.506, 22.278], [4.03, 7.212, 19.71], [7.428, 3.203, 17.972], [5.697, 4.066, 23.812], [5.282, 7.382, 15.11], [3.867, 8.561, 18.116], [5.692, 6.872, 23.74], [0.446, 1.671, 21.807], [7.444, 2.917, 23.39], [2.223, 5.776, 20.086], [9.192, 0.578, 20.192], [9.193, 9.31, 23.799], [1.251, 1.326, 15.687], [9.086, 4.464, 18.261], [9.195, 0.256, 22.282], [7.454, 0.322, 18.187], [7.442, 6.913, 21.785], [2.436, 4.616, 18.321], [4.526, 9.248, 14.546], [4.036, 3.272, 17.982], [0.508, 6.45, 16.169], [6.952, 3.164, 15.028], [3.557, 1.828, 15.928], [5.039, 3.164, 11.942], [9.139, 5.234, 16.249], [7.278, 6.755, 16.055], [5.929, 4.938, 16.364], [0.168, 10.156, 14.22], [4.075, 5.821, 18.26], [9.207, 8.28, 19.314], [9.349, 0.515, 16.206], [2.262, 5.0, 16.364], [7.117, 8.379, 17.605], [7.573, 7.33, 13.254], [4.159, 5.359, 15.036], [2.257, 8.876, 14.467]]}, "structure_after_r2SCAN": {"cell_angstrom": [10.5, 10.5, 29.0], "elements": "O O Si Si Si Si O Si O O O Si O O O O O O O O Si Si Si Si O O O O O O O Si O O O O O O Si O Si O O O Si Si Si Si O O Si Si Si O O O Si O O O O O O Si Si Si O O O O O O Hf O O O Hf O Hf O O Hf Hf O Hf O O O O Hf O Hf Hf O O O O O O O O O O O O O O O O Hf O O Hf Hf O Hf O O O O Hf Hf Hf O Hf Hf Hf Hf O O O O O O Hf O O O O Hf Hf O O Hf Dy O Dy Sr Sr Sr O Dy O Sr O O O O O O Dy O", "tags": "010000111110011101010010010000100010011011011011111011111011000100110000112111222221222122211122112221212111111212222112121212211211222112112121111111111111111111", "positions_angstrom": [[1.488, 1.186, 6.987], [3.746, 1.281, 10.234], [5.208, 3.607, 6.331], [2.001, 6.512, 8.552], [0.108, 1.765, 7.682], [2.524, 10.424, 6.761], [9.47, 3.358, 11.126], [8.23, 0.979, 12.025], [1.967, 6.311, 13.614], [10.175, 2.959, 17.109], [7.892, 8.504, 10.893], [10.142, 4.735, 7.982], [2.964, 9.984, 8.28], [3.344, 0.676, 12.818], [4.665, 9.309, 10.035], [7.258, 2.089, 12.55], [0.076, 7.246, 5.188], [0.781, 8.204, 12.1], [6.92, 10.474, 6.2], [8.149, 10.089, 12.974], [5.449, 0.636, 6.534], [6.545, 5.991, 6.473], [6.798, 6.193, 12.202], [3.738, 6.014, 6.196], [5.057, 3.62, 7.948], [6.848, 3.764, 9.908], [7.717, 6.801, 5.717], [5.443, 2.107, 5.854], [2.614, 6.814, 5.364], [1.752, 9.341, 5.829], [1.907, 7.458, 9.901], [5.653, 4.68, 9.011], [9.348, 0.839, 7.172], [1.266, 7.563, 7.556], [10.165, 9.146, 9.846], [9.539, 5.99, 7.161], [3.376, 6.123, 7.781], [5.771, 9.307, 12.387], [1.06, 8.708, 10.563], [9.103, 8.836, 6.302], [7.351, 8.822, 12.381], [0.103, 1.74, 9.322], [10.342, 3.314, 7.201], [8.081, 0.488, 10.459], [8.301, 4.285, 10.425], [9.23, 7.217, 6.117], [-0.131, 1.58, 16.277], [2.082, 7.771, 13.046], [4.602, 4.961, 10.138], [9.04, 4.652, 9.085], [0.039, 2.152, 10.907], [4.172, 0.146, 9.159], [4.83, 8.382, 11.336], [8.039, 5.581, 11.352], [1.862, 10.103, 10.792], [3.467, 8.114, 12.171], [2.622, 0.9, 11.429], [7.96, 9.428, 8.397], [1.59, 2.192, 11.396], [9.892, 1.115, 12.028], [6.523, 4.466, 5.905], [3.907, 4.44, 5.768], [3.986, 0.092, 6.014], [8.575, 9.539, 9.865], [1.427, 7.761, 5.939], [8.323, 10.082, 6.97], [6.159, 5.125, 13.151], [5.747, 7.06, 11.266], [5.176, 6.732, 6.006], [1.083, 5.178, 8.592], [6.45, 5.825, 8.124], [5.37, 0.556, 8.153], [7.262, 2.058, 19.11], [5.127, 10.66, 15.722], [7.222, 4.663, 21.451], [9.13, 8.399, 15.547], [5.361, 10.095, 17.701], [7.263, 6.06, 17.752], [7.223, 8.444, 22.83], [0.228, 7.197, 21.248], [3.723, 4.669, 21.46], [5.474, 5.78, 21.734], [3.721, 8.447, 22.835], [3.491, 0.8, 17.667], [5.473, 0.536, 21.742], [0.223, 4.668, 21.46], [8.973, 1.898, 23.222], [5.377, 0.775, 19.496], [1.972, 1.903, 23.23], [3.723, 3.199, 22.854], [5.473, 1.9, 23.22], [0.263, 7.306, 19.103], [7.24, 7.486, 19.161], [1.889, 0.748, 19.64], [1.973, 9.595, 23.266], [1.973, 4.348, 23.273], [5.503, 3.255, 19.379], [0.262, 0.554, 17.568], [8.969, 4.343, 23.272], [0.226, 9.922, 21.45], [3.715, 1.95, 21.267], [9.004, 6.085, 19.578], [1.971, 7.153, 23.213], [1.971, 8.55, 19.569], [7.221, 1.945, 21.265], [9.004, 3.344, 19.342], [0.251, 5.722, 17.737], [5.51, 6.061, 19.614], [5.539, 8.6, 19.275], [5.535, 4.734, 17.945], [4.385, 3.478, 14.09], [3.711, 7.198, 21.249], [8.668, 9.651, 17.069], [0.225, 8.445, 22.834], [5.475, 9.591, 23.262], [1.973, 0.541, 21.747], [7.223, 9.918, 21.443], [0.77, 8.293, 17.301], [1.816, 3.219, 19.045], [3.721, 9.922, 21.45], [1.986, 9.83, 18.082], [0.223, 3.198, 22.854], [3.702, 2.16, 19.141], [8.974, 7.148, 23.202], [0.086, 2.032, 19.194], [8.973, 5.779, 21.734], [1.972, 5.785, 21.738], [3.808, 7.453, 19.164], [7.231, 3.431, 17.484], [5.476, 4.345, 23.272], [5.087, 7.492, 14.701], [3.659, 8.791, 17.566], [5.471, 7.151, 23.2], [0.225, 1.95, 21.267], [7.223, 3.196, 22.85], [2.024, 6.043, 19.554], [8.98, 0.822, 19.644], [8.972, 9.588, 23.26], [0.998, 1.468, 15.168], [8.885, 4.721, 17.791], [8.974, 0.535, 21.743], [7.218, 0.572, 17.698], [7.221, 7.192, 21.246], [2.222, 4.825, 17.846], [4.305, 9.395, 14.275], [3.837, 3.495, 17.494], [0.33, 6.589, 15.665], [6.847, 3.226, 14.861], [3.293, 1.989, 15.422], [5.004, 3.221, 11.806], [8.94, 5.431, 15.781], [7.086, 6.908, 15.584], [5.768, 5.101, 15.945], [-0.018, 10.059, 14.017], [3.857, 6.054, 17.7], [9.01, 8.537, 18.78], [9.057, 0.8, 15.719], [2.02, 5.085, 15.902], [6.904, 8.604, 17.106], [7.516, 7.409, 13.158], [3.967, 5.481, 14.733], [2.099, 8.825, 14.283]]}, "notes_on_the_results": {"known_limit": "Where our DFT code holds a lanthanide's 4f shell in the core, it uses pslibrary's PAW files with an added f projector. That projector was set by agreement with VASP, so a repeat in VASP isn't wholly independent. "}, "run_times": ["melt and quench of 2 cells with the learned potential PET-MAD, 64 runs (162 atoms): 2,756 to 5,917 s each on 4 vCPUs (AMD EPYC, Intel Xeon).", "r²SCAN relaxation in our DFT code, 128 runs (162 atoms): 117 to 657 s each on 16 vCPUs (AMD EPYC, Intel Xeon).", "HSE06 single point in our DFT code, 3 runs (162 atoms): 577 to 1,061 s each on 16 vCPUs (AMD EPYC, Intel Xeon)."]}